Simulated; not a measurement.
{"formula": "Sr2NiAs3", "space_group": "Fmmm", "property": "orbital make-up of the electronic states", "method": {"name": "r²SCAN, with Löwdin's projections of the states", "program": "our DFT code", "known_error": "In our tests on 61 crystals, our DFT code and VASP agreed within 0.05 eV on a centre and 1 point on a share nine times in ten, but another choice of orbitals often changes a share by 10 to 60% of itself, and typically moves a centre by 0.1 eV, or by 0.3 for an early metal's d and 0.7 for a metal's p."}, "notes": ["Our DFT code projects the states on free atoms' orbitals, made orthogonal by Löwdin's method, and our own script averages over energy, so counts and shares are approximate.", "A shell's centre is the mean energy of the middle 80% of its filled states, over all its element's atoms, and its marks are the means around their 10% and 90% points. Its count includes its share of the bonds, so a formally empty shell has one too.", "Energies are from the Fermi level, and states are counted down to −12 eV, or −17 for As 4s and As 4p. A shell may have gaps between its marks, so its centre is a mean and needn't be a level. Weight in a distant band can pull a mark far out, and the centre too.", "Densities of states are of both spins, and are converged to about 5%, except beside narrow peaks and in dips. Those at the Fermi level are averaged over about 0.1 eV, so beside a steep edge they take in its tail.", "The rest of the states lies in shells that aren't named, such as most elements' outer s, or in no orbital, as between the atoms. Most metals' empty p shells aren't projected on, so their neighbours' counts and shares take in part of that weight.", "The empty d shell of Sr is projected on for the shares, and not for the counts.", "The d shell of Sr is wide enough to take in part of the neighbours' states, so its weight at the Fermi level can be too high."], "values": {"filled_shells": {"Ni 3d": {"electrons_per_atom": 9.0, "centre_eV": -1.66, "lower_mark_eV": -3.2, "upper_mark_eV": -0.6}, "As 4s": {"electrons_per_atom": 1.7, "centre_eV": -10.96, "lower_mark_eV": -12.7, "upper_mark_eV": -6.7}, "As 4p": {"electrons_per_atom": 4.0, "centre_eV": -2.99, "lower_mark_eV": -5.5, "upper_mark_eV": -0.6}}, "states_at_the_fermi_level_per_eV_per_atom": 0.46, "mean_states_per_eV_per_atom_in_ranges_from_the_fermi_level": {"−1.5 to 0 eV": 0.88, "−0.3 to 0 eV": 0.47, "0 to 0.3 eV": 0.46, "0 to 1.5 eV": 0.27}, "shares_at_the_fermi_level_percent": {"As 4p": 49, "Ni 3d": 25, "Sr 4d": 18, "As 4s": 3, "the rest": 4}, "states_at_the_fermi_level_per_eV_per_atom_of_its_element": {"Sr 4d": 0.24, "Ni 3d": 0.7, "As 4s": 0.031, "As 4p": 0.45}}, "structure": {"cell": {"a": 8.849, "b": 9.21, "c": 14.075}, "sites": [["Sr", "8f", 0.25, 0.25, 0.25], ["Sr", "8g", 0.2328, 0, 0], ["Ni", "8i", 0, 0, 0.3271], ["As", "8i", 0, 0, 0.1665], ["As", "16m", 0, 0.2091, 0.4129]], "relaxed_in": "r²SCAN", "starting_structure": "a calculated one from the Alexandria database"}, "ground_state": {"method": "r²SCAN", "program": "our DFT code", "energy_above_hull_meV_per_atom": 108, "magnetic_order": "none"}, "notes_on_the_results": {"notes": ["Within 1.5 eV of the Fermi level the density of states, per eV and atom and averaged over about 0.1 eV, is highest (1.56) at −1.30 eV. It stays above half of that from −1.43 to −1.07 eV. Within 1.5 eV of the Fermi level it is lowest (0.16) at +0.95 eV."]}, "run_times": {"this_property": ["Our DFT code, r²SCAN single point with density of states, 2 runs (12 atoms, 6×6×6 k-mesh, 12×12×12 k-mesh for the density of states): 34 to 75 s each on 16 vCPUs.", "Of these, the runs added for the analysis of the shells (methods run: r²SCAN) used 9.1 vCPU-minutes.", "Of these, the runs added for the analysis of the Fermi level (methods run: r²SCAN) used 20 vCPU-minutes.", "A calculation may also rest on runs that weren't added for it."]}}